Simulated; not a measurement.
{"fragment": "CH3CH(CH3)OH", "formula": "C3H8O", "face": "Pt(111)", "about": "Part of a network of reactions for the thermal atomic layer deposition of Pt on itself. The slab was cut from the crystal at rev-vdW-DF2's lattice (a = 3.954 Å), and is 6.8 Å thick, with its lowest 50% of atoms held. In rev-vdW-DF2's tests of this slab with Cl, CO and an adatom, a finer k-mesh than the energies' moved an energy of adsorption by up to 0.02 eV (1.5%), a wider cell (where the site was the same) by 0.03 eV (1.7%), and more held layers by 0.04 eV (2.7%), where the percentages are of those energies' mean size.", "method": "Plane-wave PAW DFT. rev-vdW-DF2 made the structures and vibrations, from starts that learned potentials proposed, and r²SCAN+rVV10, optB88-vdW and RPBE are single points on those structures. optB88-vdW is close kin to rev-vdW-DF2, so their agreement shows little, and RPBE has no dispersion, so it binds large fragments too weakly. A star marks what is adsorbed. Each fragment is alone in its cell on a clean face, where a film that grows is crowded and rough. Energies are electronic, with no zero-point energy unless they say so. The slab is Pt76, with its lowest 38 atoms held, in a cell of 1.29 nm² by 25 Å, with a dipole correction. Its k-mesh is 2×2 shifted for structures and 3×3 shifted for energies, which are extrapolated from a Gaussian smearing of 0.2 eV. Each energy had a search for lower electronic states. rev-vdW-DF2's also tested for a magnet, and the other methods have spin only where it found one. Free molecules and solids were relaxed in rev-vdW-DF2 too, in cells and meshes of their own, and each method has one cutoff for them and the slab. Atoms count as bonded within 1.22 times the sum of their covalent radii plus 0.1 Å, and hollows of different stacking aren't told apart. Wavenumbers are with the slab held still, so by the reduced mass the stretch of a bond to one of its atoms is too low, by up to about half where that atom is much the lighter.", "search": "The learned potential PET-MAD relaxed 112 starts, which were made by docking it at random sites. It then tried 64 changes to the lowest. Another learned potential relaxed 144 more starts. DFT relaxed 5 of the proposed structures.", "known_errors": ["Against 9 binding energies of H, O and small molecules on Ru, Rh and Ir, derived from measurements, the mean absolute error was 0.33 eV (29% of the mean size) in rev-vdW-DF2, 0.49 (43%) in r²SCAN+rVV10, 0.33 (29%) in optB88-vdW and 0.29 (25%) in RPBE. In rev-vdW-DF2, all of them were too strong. RPBE's error is mostly that of NH₃ and two alkanes, which it binds too weakly or not at all. In rev-vdW-DF2, 7 differences between them of over 0.2 eV (0.61 on average) were 25% off, and 100% had the right sign. So rev-vdW-DF2 missed our pass mark (0.2 eV and 25%, with differences under 50% off and 85% right in sign). Trends between faces are barely tested. No measured case had a halogen, a precursor or a large ligand, or was on Mo or a compound.", "A random 75 early fragments were searched again, about three times as hard and from another seed. In rev-vdW-DF2 that found a state over 0.1 eV lower (3% of a mean formation energy) in 6 of them, by at most 0.8 eV. The larger ones among them had had about 50 to 65 starts on PET-MAD, where later ones have 112."], "adsorption_energy_eV": {"reaction": "CH3CH(CH3)OH(g) → CH3CH(CH3)OH*", "rev-vdW-DF2": -0.75, "r²SCAN+rVV10": -0.95, "optB88-vdW": -0.82, "RPBE": 0.12, "range": "1.07 eV, 162% of their mean size (0.20 eV without RPBE)", "signs": "differ, but only by RPBE's"}, "formation_energy_eV": {"reaction": "3 CH4(g) + H2O(g) → CH3CH(CH3)OH* + 3 H2(g)", "rev-vdW-DF2": 1.38, "r²SCAN+rVV10": 1.42, "optB88-vdW": 1.3, "RPBE": 2.71, "range": "1.41 eV, 83% of their mean size (0.12 eV without RPBE)", "signs": "agree"}, "desorption": {"about": "Whole, by detailed balance with an ideal gas, assuming that every collision sticks with no barrier, on 15 sites a nm². It may react sooner. The adsorbate's atoms vibrate harmonically on a rigid slab, with imaginary modes and those under 50 cm⁻¹ raised to that, which understates the entropy of what is loosely bound.", "°C": [200, 300, 400], "rev-vdW-DF2_zero_point_change_on_adsorbing_eV": 0.02, "free_energy_of_adsorption_at_10_Pa_eV": {"rev-vdW-DF2": [0.48, 0.72, 0.96], "r²SCAN+rVV10": [0.27, 0.52, 0.76], "optB88-vdW": [0.41, 0.65, 0.9]}, "log10_rate_constant_per_s": {"rev-vdW-DF2": [9.1, 10.3, 11.1], "r²SCAN+rVV10": [6.9, 8.5, 9.6], "optB88-vdW": [8.4, 9.7, 10.6], "range": [2.2, 1.8, 1.5]}, "unbound_at_this_structure_or_too_weakly_bound_for_a_rate_in": ["RPBE"]}, "in_rev-vdW-DF2": {"bonded": "O to 1 Pt", "bonds_to_the_slab_Å": {"O11–Pt(s)": [2.3]}, "own_bonds_Å": {"C1–C5": 1.52, "C5–C7": 1.51, "C5–O11": 1.47}, "bader_charge_e": 0.13, "bader_charges_e": {"C1": 0.02, "C5": 0.41, "C7": 0.02, "O11": -0.99}, "work_function_eV": {"clean": 5.95, "with_it": 5.11}, "d_band_centre_of_the_bonded_atoms_when_clean_eV": -2.18, "largest_move_of_a_slab_atom_Å": 0.05, "wavenumbers_cm-1": "31 37 55 87 115 169 218 266 363 400 486 558 771 885 908 924 1065 1078 1149 1221 1297 1336 1356 1368 1413 1420 1442 1445 2792 2878 2941 2981 3005 3020 3027 3525", "structure_Å": "C1 0.00 0.00 4.29; H2 -0.45 -0.95 3.98; H3 0.86 -0.21 4.95; H4 -0.76 0.55 4.87; C5 0.43 0.82 3.09; H6 -0.44 0.99 2.42; C7 1.07 2.14 3.44; H8 1.96 1.99 4.08; H9 0.35 2.79 3.96; H10 1.40 2.67 2.52; O11 1.42 0.05 2.33; H12 1.15 -0.89 2.33; Pt(s) 1.51 0.27 0.04"}, "run_times": ["a search for a fragment's poses with the learned potential PET-MAD (88 atoms): 677 s on 16 vCPUs (Intel Xeon).", "relaxations with a learned potential, and not DFT (88 atoms): 19 s on one shared H100.", "rev-vdW-DF2 relaxation of a slab, 6 runs (76 to 88 atoms): 85 to 646 s each on 16 vCPUs (AMD EPYC, Intel Xeon).", "rev-vdW-DF2 single point on a slab, with a search for lower electronic states, 3 runs (76 to 88 atoms): 26 to 1,513 s each on 16 vCPUs (AMD EPYC, Intel Xeon).", "r²SCAN+rVV10 single point on a slab, with a search for lower electronic states, 2 runs (76 to 88 atoms): 201 to 316 s each on 16 vCPUs (AMD EPYC).", "optB88-vdW single point on a slab, with a search for lower electronic states, 2 runs (76 to 88 atoms): 106 to 163 s each on 16 vCPUs (AMD EPYC, Intel Xeon).", "RPBE single point on a slab, with a search for lower electronic states, 2 runs (76 to 88 atoms): 88 s each on 16 vCPUs (Intel Xeon).", "rev-vdW-DF2 force constants of an adsorbate by finite differences in the DFT code, 2 runs (88 atoms): 983 to 1,048 s each on 16 vCPUs (AMD EPYC)."]}